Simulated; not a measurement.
{"formula": "Mg4PtSn3", "space_group": "P4/mmm", "property": "electric field gradients and quadrupole couplings", "method": {"name": "r²SCAN", "program": "dft", "known_error": "These runs use's own PAW data, which differ from the ground state's."}, "notes": ["The gradients are for atoms at rest. Vzz is the tensor's principal value of largest size. A coupling is the size of eQVzz/h, for the isotope's tabulated quadrupole moment Q (Stone, IAEA, INDC(NDS)-0833, 2021). A site's number counts its element's sites in the structure's order.", "Spin–orbit coupling is left out, which can move the gradients at and beside Pt and Sn. In our tests it moved some heavy elements' by next to nothing, and Bi's in Bi₂Se₃ by over half.", "We haven't compared a gradient at Pt with measurement, so the known error doesn't cover it.", "The remaining notes are on the crystal's structure and ground state.", "r²SCAN puts grey tin, the reference for Sn, about 0.1 eV per atom too far below white tin, the metal (against the real difference in Mehl et al., arXiv:2010.07168). So a metal's formation energy can be about 0.1 eV too high for each Sn atom, as our fit to measured intermetallics also finds, with a wide scatter. That changes its energy above the hull only where elemental Sn is a competing phase."], "caution": "Some of these results are doubtful; see the notes after them.", "structure": {"cell": {"a": 3.205, "c": 16.626}, "sites": [["Mg", "2g", 0, 0, 0.0922], ["Mg", "2g", 0, 0, 0.3654], ["Pt", "1c", 0.5, 0.5, 0], ["Sn", "1d", 0.5, 0.5, 0.5], ["Sn", "2h", 0.5, 0.5, 0.2328]], "relaxed_in": "r²SCAN", "starting_structure": "a calculated one from the Alexandria database"}, "values": {"sites": {"Mg1": {"Vzz_1e21_V_per_m2": 0.5, "asymmetry": 0.0, "isotope": "25Mg", "quadrupole_coupling_size_MHz": 2.42, "highest_NQR_line_MHz": 0.727}, "Mg2": {"Vzz_1e21_V_per_m2": 0.13, "asymmetry": 0.0, "isotope": "25Mg", "quadrupole_coupling_size_MHz": 0.605, "highest_NQR_line_MHz": 0.181}, "Pt": {"Vzz_1e21_V_per_m2": 7.4, "asymmetry": 0.0, "Vzz_axis": "along c"}, "Sn1": {"Vzz_1e21_V_per_m2": -10.7, "asymmetry": 0.0}, "Sn2": {"Vzz_1e21_V_per_m2": -8.5, "asymmetry": 0.0}}}, "ground_state": {"method": "r²SCAN", "program": "dft", "energy_above_hull_meV_per_atom": 137, "magnetic_order": "none"}, "notes_on_the_results": {"notes": ["By Löwdin's projections in the DFT code, Pt's d orbitals hold 9.46 electrons, and dxy + dx²−y² − (dxz + dyz)/2 − dz² is −0.08, with z along the axis of Vzz. These counts move charge from anions to cations, so they compare only between sites with like neighbours, and to about 0.03 electron. A positive imbalance makes Vzz more positive, but uneven p orbitals, which aren't counted, often outweigh it.", "The gradient at Pt is what is left of large parts that cancel.", "At Mg1, Mg2, Sn1 and Sn2, a coarser mesh of k-points may change the gradient by up to a quarter, or by 0.04 × 10²¹ V/m² where it is small."]}, "run_times": {"this_property": ["r²SCAN single point with electric field gradients (8 atoms, 2,352 k-points): 65 s on 4 vCPUs (Intel Xeon).", "r²SCAN single point with electric field gradients on a coarser k-mesh as a check (8 atoms, 1,176 k-points): 69 s on 4 vCPUs (Intel Xeon).", "r²SCAN single point (8 atoms, 484 k-points): 14 s on 4 vCPUs (AMD EPYC).", "Together these used 9.9 vCPU-minutes."]}}